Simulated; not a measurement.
{"series": "Pb on Ga's site in GaN, at each charge, as a scatterer of heat", "what_changes": "the charge", "about": "These values are gathered from the members' own records, and the series may have further members that aren't given here. A pair of members is compared in the methods that have both. The methods disagree on it if two put it in opposite orders, each by more than any stated margin, and it's otherwise too close to tell if one is within that margin. Signs are counted likewise. A percentage is null where the mean size is within the margin. Agreement between methods doesn't show that they're right.", "quantities": [{"quantity": "the thermal resistivity that 1e20 defects per cm³ add at 300 K, in m K/kW", "methods_and_checks": ["Each value is from VASP's force constants in that method, our T-matrix for one defect, and phono3py's Boltzmann equation, with our own sum over the three lowest branches. HSE06 and PBEsol take part of their force constants from r²SCAN, so the three aren't independent. Scattering by free carriers is left out, and for dopants that give them the measured added resistivity is typically four times r²SCAN's. For other impurities r²SCAN's is typically off by a factor of 1.6, either way. Both missed our pass mark of 1.5. Defects nearly always lower the conductivity, so the tally of signs says little here."], "members": [{"member": "a charge of +1", "r²SCAN": 6.24, "HSE06": 5.99, "PBEsol": 6.29}, {"member": "a charge of −1", "note": "It's rough in PBEsol, for a reason that its own record gives.", "r²SCAN": 9.51, "HSE06": 9.2, "PBEsol": 9.75}], "agreement": {"all methods": {"on_each_member's_sign": {"agree": 2, "disagree": 0}, "on_each_pair's_order": {"agree": 1, "disagree": 0}}, "HSE06 against r²SCAN": {"on_each_member's_sign": {"agree": 2, "disagree": 0}, "on_each_pair's_order": {"agree": 1, "disagree": 0}, "mean_difference": -0.28, "mean_absolute_difference_as_percent_of_the_mean_size": 3.6, "mean_absolute_difference_in_changes_between_members_as_percent_of_their_mean_size": 1.8}, "PBEsol against r²SCAN": {"on_each_member's_sign": {"agree": 2, "disagree": 0}, "on_each_pair's_order": {"agree": 1, "disagree": 0}, "mean_difference": 0.145, "mean_absolute_difference_as_percent_of_the_mean_size": 1.8, "mean_absolute_difference_in_changes_between_members_as_percent_of_their_mean_size": 5.8}}}, {"quantity": "the fall in the conductivity, as a mean over directions, at 300 K with 1e20 defects per cm³, in per cent", "methods_and_checks": ["Each value is from VASP's force constants in that method, our T-matrix for one defect, and phono3py's Boltzmann equation, with our own sum over the three lowest branches. HSE06 and PBEsol take part of their force constants from r²SCAN, so the three aren't independent. Scattering by free carriers is left out, and for dopants that give them the measured added resistivity is typically four times r²SCAN's. For other impurities r²SCAN's is typically off by a factor of 1.6, either way. Both missed our pass mark of 1.5. Defects nearly always lower the conductivity, so the tally of signs says little here."], "members": [{"member": "a charge of +1", "r²SCAN": 59.6, "HSE06": 58.4, "PBEsol": 58.2}, {"member": "a charge of −1", "note": "It's rough in PBEsol, for a reason that its own record gives.", "r²SCAN": 69.2, "HSE06": 68.3, "PBEsol": 68.3}], "agreement": {"margin": 1.0, "all methods": {"on_each_member's_sign": {"agree": 2, "disagree": 0}, "on_each_pair's_order": {"agree": 1, "disagree": 0}}, "HSE06 against r²SCAN": {"on_each_member's_sign": {"agree": 2, "disagree": 0}, "on_each_pair's_order": {"agree": 1, "disagree": 0}, "mean_difference": -1.05, "mean_absolute_difference_as_percent_of_the_mean_size": 1.6, "mean_absolute_difference_in_changes_between_members_as_percent_of_their_mean_size": 3.1}, "PBEsol against r²SCAN": {"on_each_member's_sign": {"agree": 2, "disagree": 0}, "on_each_pair's_order": {"agree": 1, "disagree": 0}, "mean_difference": -1.15, "mean_absolute_difference_as_percent_of_the_mean_size": 1.8, "mean_absolute_difference_in_changes_between_members_as_percent_of_their_mean_size": 5.2}}}, {"quantity": "the guest's mean stiffness against being moved alone, as a change in per cent from that of the atom that it replaces", "methods_and_checks": ["Each value is from VASP's force constants in that method, our T-matrix for one defect, and phono3py's Boltzmann equation, with our own sum over the three lowest branches. HSE06 and PBEsol take part of their force constants from r²SCAN, so the three aren't independent. Scattering by free carriers is left out, and for dopants that give them the measured added resistivity is typically four times r²SCAN's. For other impurities r²SCAN's is typically off by a factor of 1.6, either way. Both missed our pass mark of 1.5."], "members": [{"member": "a charge of +1", "r²SCAN": 16.0, "HSE06": 22.0, "PBEsol": 17.0}, {"member": "a charge of −1", "note": "It's rough in PBEsol, for a reason that its own record gives.", "r²SCAN": -25.0, "HSE06": -23.0, "PBEsol": -24.0}], "agreement": {"margin": 2.0, "all methods": {"on_each_member's_sign": {"agree": 2, "disagree": 0}, "on_each_pair's_order": {"agree": 1, "disagree": 0}}, "HSE06 against r²SCAN": {"on_each_member's_sign": {"agree": 2, "disagree": 0}, "on_each_pair's_order": {"agree": 1, "disagree": 0}, "mean_difference": 4.0, "mean_absolute_difference_as_percent_of_the_mean_size": 19.5, "mean_absolute_difference_in_changes_between_members_as_percent_of_their_mean_size": 9.8}, "PBEsol against r²SCAN": {"on_each_member's_sign": {"agree": 2, "disagree": 0}, "on_each_pair's_order": {"agree": 1, "disagree": 0}, "mean_difference": 1.0, "mean_absolute_difference_as_percent_of_the_mean_size": 4.9, "mean_absolute_difference_in_changes_between_members_as_percent_of_their_mean_size": 0.0}}}]}